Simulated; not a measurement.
{"formula": "Mg2MnPt3", "space_group": "Cmmm", "property": "Bader charges", "method": {"name": "r²SCAN, with Bader's analysis of the density", "program": "our DFT code", "known_error": "In our tests on over 100 crystals, our DFT code's and VASP's mean charges of an element differed by 0.01 e in the median, and by about 0.3 e at most, in perchlorates, where our DFT code's match a calculation with all the electrons."}, "notes": ["Sites are numbered by element in the order of the structure's list, and are given only where an element's atoms differ by 0.05 e or more.", "A Bader charge is not an oxidation state: in a salt it's usually smaller, and in an alloy it also counts how the atoms share the space.", "Our own script averages the atoms' charges, and gives any maximum of the density on a bond between two like atoms of a non-metal or metalloid to those atoms.", "Electrons between the atoms, as in an electride, count as an atom's unless the density has a maximum there.", "The values leave out spin–orbit coupling.", "The remaining notes are on the crystal's structure and ground state.", "r²SCAN can give a metal moments that are too large, or that the real one lacks, and can choose the wrong order."], "structure": {"cell": {"a": 4.15, "b": 12.466, "c": 7.077}, "sites": [["Mg", "2a", 0, 0, 0], ["Mg", "2d", 0, 0, 0.5], ["Mg", "4i", 0, 0.3336, 0], ["Mn", "4j", 0, 0.3308, 0.5], ["Pt", "4l", 0, 0.5, 0.2539], ["Pt", "8n", 0, 0.1674, 0.2531]], "relaxed_in": "r²SCAN", "starting_structure": "a calculated one from the Alexandria database"}, "values": {"mean_charges_e": {"Mg": 1.62, "Mn": 0.97, "Pt": -1.41}, "charges_of_unlike_sites_e": {"Pt1": -1.45, "Pt2": -1.38}, "mean_basin_volumes_Å3": {"Mg": 5.1, "Mn": 10.5, "Pt": 23.6}}, "ground_state": {"method": "r²SCAN", "program": "our DFT code", "energy_above_hull_meV_per_atom": 18, "magnetic_order": "antiferromagnetic"}, "run_times": {"this_property": ["Our DFT code, r²SCAN single point with Bader charges (24 atoms, 240 k-points, spin-polarised): 58 s on 16 vCPUs (AMD EPYC)."]}}